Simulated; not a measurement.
{"series": "H2* → 2 H* on Al₃Sc(111)", "what_changes": "the layer that covers the face", "about": "These values are gathered from the members' own records, and the series may have further members that aren't given here. A pair of members is compared in the methods that have both. The methods disagree on it if two put it in opposite orders, each by more than any stated margin, and it's otherwise too close to tell if one is within that margin. Signs are counted likewise. A percentage is null where the mean size is within the margin. Agreement between methods doesn't show that they're right.", "quantities": [{"quantity": "the top above the free molecule, in eV", "methods_and_checks": ["Plane-wave PAW DFT. rev-vdW-DF2 made the structures and vibrations, from starts that learned potentials proposed, and r²SCAN+rVV10, optB88-vdW and RPBE are single points on those structures. optB88-vdW is close kin to rev-vdW-DF2, so their agreement shows little. RPBE has no dispersion, so it binds large fragments too weakly, to the slab and to each other. A star marks what is adsorbed. Energies are electronic, with no zero-point energy unless they say so. PET-MAD ran with D3 dispersion. A covered cell keeps its whole layer, and no barrier to getting through that is counted. Against 15 barriers of small molecules on Ru, Rh, Ir and NiAl, derived from measurements (three are those of functionals that match molecular beams, one of them RPBE), the mean absolute error was 0.41 eV (46% of the mean size) in rev-vdW-DF2, 0.50 (55%) in r²SCAN+rVV10, 0.35 (39%) in optB88-vdW and 0.16 (18%) in RPBE. On average rev-vdW-DF2 put the 7 from the gas 0.56 eV (77%) too low, the 5 splittings on the surface 0.29 eV (31%) too low and the 3 recombinations 0.28 eV (22%) too high. In rev-vdW-DF2, 29 differences between them of over 0.2 eV (0.87 on average) were 58% off, and 86% had the right sign. So rev-vdW-DF2 missed our pass mark (0.2 eV and 25%, with differences under 50% off and 85% right in sign). RPBE met it. Trends between faces are barely tested. No measured case had a halogen, a precursor or a large ligand, or was on Mo or a silicide. That check is of clean faces. Among spectators only two values were checked, water's binding among O on Ru and CO's barrier to burning among O on Rh (with 0.44 of a layer, against the measured 0.5), and the mean absolute error was 0.18 eV (20% of the mean size) in rev-vdW-DF2, 0.33 (37%) in r²SCAN+rVV10, 0.18 (21%) in optB88-vdW and 0.27 (30%) in RPBE. These are too few for a pass."], "members": [{"member": "none", "rev-vdW-DF2": 0.19, "r²SCAN+rVV10": 0.13, "optB88-vdW": 0.23, "RPBE": 0.43}, {"member": "N(CH3)2*, 5 in the cell, or 4.3 a nm²", "rev-vdW-DF2": 0.21, "r²SCAN+rVV10": 0.15, "optB88-vdW": 0.25, "RPBE": 0.51}, {"member": "I*, 7 in the cell, or 6.0 a nm²", "rev-vdW-DF2": 0.38, "r²SCAN+rVV10": 0.29, "optB88-vdW": 0.47, "RPBE": 0.71}, {"member": "CH3*, 10 in the cell, or 8.6 a nm²", "rev-vdW-DF2": 0.54, "r²SCAN+rVV10": 0.51, "optB88-vdW": 0.55, "RPBE": 0.8}, {"member": "Cl*, 10 in the cell, or 8.6 a nm²", "rev-vdW-DF2": 0.5, "r²SCAN+rVV10": 0.39, "optB88-vdW": 0.58, "RPBE": 0.92}, {"member": "H*, 12 in the cell, or 10.3 a nm²", "rev-vdW-DF2": 0.61, "r²SCAN+rVV10": 0.65, "optB88-vdW": 0.59, "RPBE": 0.91}, {"member": "Al*, 16 in the cell, or 13.8 a nm²", "note": "On the lowest proposed path DFT couldn't converge this step's saddle, so the barrier is only an estimate, which may be too high or too low.", "rev-vdW-DF2": 0.66, "r²SCAN+rVV10": 0.65, "optB88-vdW": 0.67, "RPBE": 0.89}, {"member": "N*, 16 in the cell, or 13.8 a nm²", "note": "Its own record lists doubts.", "rev-vdW-DF2": 0.65, "r²SCAN+rVV10": 0.54, "optB88-vdW": 0.72, "RPBE": 0.99}, {"member": "Al*, 19 in the cell, or 16.4 a nm²", "note": "Its own record lists doubts.", "r²SCAN+rVV10": 0.71, "optB88-vdW": 0.82, "RPBE": 0.94}]}]}